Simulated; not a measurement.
{"formula": "KGeON", "space_group": "Pca2_1", "property": "surface energy and band edges", "of": {"face": "(0 1 0)", "termination": "K, with O at 0.47 Å beneath it as cut"}, "method": {"name": "r²SCAN on a slab, with HSE06 for the band edges that are marked so", "program": "dft", "known_error": "In our tests on ten faces, ionisation energies were on average 0.4 eV off in HSE06 and 0.8 in r²SCAN, and up to 1.1 and 1.7 too low (MgO), and seven faces' affinities 0.3 and 0.4 eV off on average, and up to 0.9 and 1.2; the surface energy is untested."}, "notes": ["The cut breaks 13.3 K–O (2.69 Å) bonds per nm², for the two new faces together.", "The slab is bare and stoichiometric. A learned potential (PET-OMat) chose its cut and starting positions, from which r²SCAN relaxed it, with its middle held. A reconstruction may have been missed.", "The remaining notes are on the crystal's structure and ground state.", "The gap in r²SCAN is typically 20 to 30% too narrow, by our tests."], "values": {"surface_energy_J_per_m2": 0.26, "ionisation_energy_eV": 3.14, "electron_affinity_eV": -0.34, "ionisation_energy_hse06_eV": 3.83, "electron_affinity_hse06_eV": -0.64, "tensile_surface_stress_averaged_over_directions_N_per_m": 0.9, "outer_atoms_move_out_from_slab_middle_A": {"K": 0.01}}, "structure": {"cell": {"a": 5.744, "b": 8.073, "c": 5.23}, "sites": [["K", "4a", 0.0461, 0.1372, 0], ["Ge", "4a", 0.091, 0.5949, 0.0302], ["O", "4a", 0.0295, 0.8044, 0.9964], ["N", "4a", 0.127, 0.5413, 0.3748]], "relaxed_in": "r²SCAN", "starting_structure": "a calculated one from the Materials Project", "slab": {"atoms": 48, "thickness_A": 24.2, "surface_cell": {"a": 5.23, "b": 5.74, "gamma": 90.0}}}, "ground_state": {"method": "r²SCAN", "program": "dft", "energy_above_hull_meV_per_atom": 0, "magnetic_order": "none"}, "notes_on_the_results": {"notes": ["The slab's lowest empty level lies 0.6 eV below the crystal's conduction band. It isn't counted as a state of the face, since it is bound by under 0.7 eV, if at all, and so probably spreads into the vacuum."]}, "run_times": {"this_property": ["The learned potential PET-OMat, first guess at the structure, which DFT may not use (16 atoms): 16 s on 4 vCPUs (AMD EPYC).", "The learned potential PET-OMat, screening and relaxations of candidate slabs, 2 runs (at most 128 atoms): 3.8 min (1 face) and 9.8 min (13 faces) on 16 vCPUs (AMD EPYC).", "r²SCAN relaxation in a fixed cell (32 atoms, 12 k-points, cell with vacuum, 4 steps): 70 s on 4 vCPUs (Intel Xeon Platinum 8488C).", "r²SCAN relaxation in a fixed cell, 3 runs (cell with vacuum): from 10 s (48 atoms, 12 k-points, 2 steps) to 1.8 min (96 atoms, 8 k-points, 7 steps) on 16 vCPUs, summing to 2.5 min.", "r²SCAN single point, 4 runs: from 13 s (16 atoms, 48 k-points) to 28 s (32 atoms, 9 k-points, cell with vacuum) on 4 vCPUs, summing to 89 s.", "r²SCAN single point, 4 runs (cell with vacuum): from 11 s (48 atoms, 16 k-points) to 53 s (96 atoms, 8 k-points) on 16 vCPUs, summing to 1.7 min.", "r²SCAN single point with band energies, 2 runs (cell with vacuum): 58 s (48 atoms, 16 k-points, bands at 28 k-points) and 85 s (96 atoms, 8 k-points, bands at 18 k-points) on 16 vCPUs.", "r²SCAN single point with band energies, 2 runs (16 atoms, bands at 1 k-point): 6 s (24 k-points) and 13 s (36 k-points) on 4 vCPUs (Intel Xeon).", "HSE06 single point with band energies (16 atoms, 24 k-points, bands at 1 k-point): 10 s on 16 vCPUs (AMD EPYC).", "HSE06 single point, 2 runs (cell with vacuum): 56 s (32 atoms, 9 k-points) and 2.8 min (64 atoms, 3 k-points) on 16 vCPUs (Intel Xeon).", "Together these used 6.6 vCPU-hours.", "These runs were for 2 cuts of its faces together."]}}